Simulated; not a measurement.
{"formula": "Na6O(AsO4)Br", "space_group": "F-43m", "property": "Bader charges", "method": {"name": "r²SCAN, with Bader's analysis of the density", "program": "our DFT code", "known_error": "In our tests on over 100 crystals, our DFT code's and VASP's mean charges of an element differed by 0.01 e in the median, and by about 0.3 e at most, in perchlorates, where our DFT code's match a calculation with all the electrons."}, "notes": ["Sites are numbered by element in the order of the structure's list, and are given only where an element's atoms differ by 0.05 e or more.", "A Bader charge is not an oxidation state: in a salt it's usually smaller, and in an alloy it also counts how the atoms share the space.", "Our own script averages the atoms' charges, and gives any maximum of the density on a bond between two like atoms of a non-metal or metalloid to those atoms.", "The remaining notes are on the crystal's structure and ground state.", "The gap in r²SCAN is typically 20 to 30% too narrow, by our tests."], "structure": {"cell": {"a": 9.541}, "sites": [["Na", "24f", 0.2349, 0, 0], ["As", "4c", 0.25, 0.25, 0.25], ["O", "4a", 0, 0, 0], ["O", "16e", 0.3527, 0.3527, 0.3527], ["Br", "4d", 0.75, 0.75, 0.75]], "relaxed_in": "r²SCAN", "starting_structure": "a calculated one, made by putting other elements into a structure from the Materials Project or the Crystallography Open Database and relaxing it with the learned potential PET-OMat"}, "values": {"mean_charges_e": {"Na": 0.86, "As": 2.77, "O": -1.41, "Br": -0.9}, "charges_of_unlike_sites_e": {"O1": -1.61, "O2": -1.36}, "mean_basin_volumes_Å3": {"Na": 9.6, "As": 8.0, "O": 20.4, "Br": 48.2}}, "ground_state": {"method": "r²SCAN", "program": "our DFT code", "energy_above_hull_meV_per_atom": 7, "magnetic_order": "none"}, "run_times": {"this_property": ["Our DFT code, r²SCAN single point with Bader charges (13 atoms, 6×6×6 k-mesh): 19 s on 4 vCPUs (Intel Xeon)."]}}